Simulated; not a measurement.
{"formula": "Mg3Mn5O4(BO3)4", "space_group": "P1", "property": "band gap", "method": {"name": "HSE06, without phonons or spin–orbit coupling", "program": "dft", "known_error": "In our tests on 44 magnetic insulators of 3d metals, HSE06 missed the measured gap, mostly an edge of absorption, by 0.7 eV on average, and was usually too wide."}, "notes": ["Coordinates of k are in the reciprocal axes of the conventional cell.", "The remaining notes are on the crystal's structure and ground state.", "r²SCAN+U can choose the wrong magnetic order, or give one to a crystal that really has none."], "caution": "The crystal's structure or ground state is in some doubt; see the notes after the results.", "structure": {"cell": {"a": 3.191, "b": 9.284, "c": 9.379, "alpha": 90.12, "beta": 85.72, "gamma": 89.83}, "sites": [["Mg", "1a", 0, 0, 0], ["Mg", "1a", 0.003, 0.1344, 0.5006], ["Mg", "1a", 0.5131, 0.5002, 0.2928], ["Mn", "1a", 0.0148, 0.3774, 0.0182], ["Mn", "1a", 0.0182, 0.7555, 0.5119], ["Mn", "1a", 0.5027, 0.8811, 0.2784], ["Mn", "1a", 0.4998, 0.2534, 0.7788], ["Mn", "1a", 0.507, 0.6325, 0.793], ["B", "1a", 0.5308, 0.1844, 0.2352], ["B", "1a", 0.5324, 0.9506, 0.7329], ["B", "1a", 0.9848, 0.6856, 0.0639], ["B", "1a", 0.9871, 0.4473, 0.5554], ["O", "1a", 0.0171, 0.5563, 0.1376], ["O", "1a", 0.0217, 0.5776, 0.6289], ["O", "1a", 0.031, 0.2047, 0.9127], ["O", "1a", 0.0377, 0.9306, 0.4104], ["O", "1a", 0.4776, 0.4275, 0.8853], ["O", "1a", 0.4838, 0.7053, 0.3803], ["O", "1a", 0.4982, 0.0567, 0.1572], ["O", "1a", 0.4986, 0.0784, 0.6565], ["O", "1a", 0.5235, 0.9522, 0.8763], ["O", "1a", 0.5263, 0.1809, 0.378], ["O", "1a", 0.5624, 0.3149, 0.1614], ["O", "1a", 0.5699, 0.8218, 0.6563], ["O", "1a", 0.9577, 0.8165, 0.1366], ["O", "1a", 0.9561, 0.3194, 0.6327], ["O", "1a", 0.9903, 0.4484, 0.4124], ["O", "1a", 0.9847, 0.6861, 0.9209]], "relaxed_in": "r²SCAN+U (U = 1.7 eV on Mn)", "starting_structure": "a calculated one from the Materials Project"}, "values": {"band_gap_eV": 2.18, "gap_type": "direct", "valence_top_at": "zone-boundary point k = (0, 0.5, −0.5)", "conduction_bottom_at": "zone-boundary point k = (0, 0.5, −0.5)", "least_direct_gap_eV": 2.18, "sizes_of_the_largest_moments_within_atomic_spheres_μB": {"Mn": 4.12}}, "ground_state": {"method": "r²SCAN+U", "program": "dft", "energy_above_hull_meV_per_atom": 0, "band_gap_eV": 1.11, "magnetic_order": "ferrimagnetic", "kind_of_order_is_decided_in_this_method": false}, "notes_on_the_results": {"notes": ["Both edges belong to the majority spin.", "The remaining notes are on the crystal's structure and ground state.", "The magnetic order is undecided, since the lowest states are too close to rank with confidence."]}, "run_times": {"this_property": ["HSE06 single point with band energies (28 atoms, 28 k-points, bands at 7 k-points, spin-polarised): 1.9 min on 16 vCPUs (AMD EPYC)."]}}